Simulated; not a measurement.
{"formula": "C5H4CuNS", "space_group": "C2/c", "property": "refractive index and optical absorption", "method": {"name": "r²SCAN+rVV10 by independent particles, moved to HSE06's gap, without excitons, local fields, phonons or spin–orbit coupling", "program": "dft", "known_error": "In our tests on 54 crystals with direct gaps over 1.2 eV, it missed the refractive index measured below the gap by 3% on average, while Abbe numbers were about a quarter too high, and absorption near the edge was often only half the measured."}, "notes": ["Local fields, which are strong in a molecule or a molecular ion, would lower the index most along its bonds, and can halve the birefringence.", "The onsets share the error of HSE06's gap. In our tests on 80 compounds of Cu or Ag, HSE06 missed the measured gap by 0.35 eV on average, and was usually too narrow.", "The remaining notes are on the crystal's structure and ground state.", "r²SCAN+rVV10 puts Cu's and Ag's filled d levels too high, so such a compound's gap is typically 0.6 to 1.1 eV too narrow, and can close."], "caution": "The crystal's structure or ground state is in some doubt; see the notes after the results.", "values": {"refractive_index_at_long_wavelengths": 2.06, "electronic_permittivity": 4.24, "refractive_index_at_589_nm": 2.24, "refractive_index_at_589_nm_by_polarisation": {"at 25° from c": 2.05, "at 14° from a": 2.3, "along b": 2.35}, "birefringence_at_long_wavelengths": 0.182, "birefringence_at_589_nm": 0.309, "abbe_number": 5.1, "onset_of_direct_absorption_at_1_per_μm_eV": 2.82, "onset_above_band_gap_eV": 0.03, "onset_of_direct_absorption_at_10_per_μm_eV": 2.86, "direct_absorption_at_589_nm_per_μm": 0, "efficiency_of_an_ideal_solar_cell_0.5_μm_thick_by_direct_absorption_percent": 6.7}, "structure": {"cell": {"a": 18.068, "b": 10.522, "c": 11.233, "beta": 129.39}, "sites": [["N", "4e", 0, 0.0908, 0.25], ["N", "8f", 0.1635, 0.3229, 0.6824], ["H", "8f", 0.0501, 0.1554, 0.982], ["H", "8f", 0.0509, 0.0792, 0.4744], ["H", "8f", 0.174, 0.3874, 0.051], ["H", "8f", 0.1659, 0.4133, 0.5214], ["H", "8f", 0.1809, 0.1801, 0.3876], ["H", "8f", 0.1761, 0.2223, 0.8521], ["Cu", "4e", 0, 0.2776, 0.25], ["Cu", "8f", 0.0434, 0.4138, 0.6106], ["C", "4e", 0, 0.8222, 0.25], ["C", "8f", 0.0277, 0.0237, 0.3745], ["C", "8f", 0.0277, 0.1072, 0.8788], ["C", "8f", 0.1654, 0.2968, 0.2146], ["C", "8f", 0.2079, 0.323, 0.1475], ["C", "8f", 0.2109, 0.2063, 0.3328], ["C", "8f", 0.2043, 0.3478, 0.618], ["C", "8f", 0.209, 0.2392, 0.7996], ["S", "4e", 0, 0.657, 0.25], ["S", "8f", 0.0603, 0.372, 0.1549]], "relaxed_in": "r²SCAN+rVV10", "starting_structure": "a measured one from the Crystallography Open Database"}, "ground_state": {"method": "r²SCAN+rVV10", "program": "dft", "energy_above_hull_meV_per_atom": 215, "magnetic_order": "none"}, "notes_on_the_results": {"notes": ["Every transition is moved up by 0.99 eV, which makes the least direct gap 2.82 eV, as in HSE06. The band gap in HSE06 is 2.79 eV, and without phonons nothing is absorbed between the two.", "The transition across r²SCAN+rVV10's least direct gap, at Γ, is weak: its Kane energy 2|p|²/m is 0.29 eV, as a mean over polarisations. The first transition at that point whose mean Kane energy is 1 eV or more lies 0.85 eV higher. But absorption is strong just above that gap, so the transition across the least direct gap doesn't describe the edge.", "Some polarisation reaches 1 per μm at 2.82 eV, and at 2.93 eV all of them do, a spread of 0.11 eV. The first polarisation lies along b and the last at 21° from c, 90° apart.", "Up to 10 eV, the mean ε₂, smoothed by 0.1 eV, has peaks of 5.0 at 3.3 eV, 5.5 at 6.3 eV and 2.4 at 8.0 eV.", "Sunlight (AM1.5G) offers 3.2 mA/cm² above the band gap of 2.79 eV, of which a film 500 nm thick on a mirror, with no reflection at its front, absorbs 3.0. With only the radiative loss of a perfect absorber with that gap, a film's efficiency would be 6.7%.", "The remaining notes are on the crystal's structure and ground state.", "Its volume ends 5% smaller than in the measured structure from which it began."]}, "run_times": {"this_property": ["HSE06 single point with band energies (72 atoms, 16 k-points, bands at 4 k-points): 53 s on 32 vCPUs (AMD EPYC).", "r²SCAN+rVV10 single point with independent-particle optics (72 atoms, 24 k-points, 12-point k-mesh for the optics, 351 bands, k·p interpolation between the k-points): 66 s on 16 vCPUs (AMD EPYC).", "r²SCAN+rVV10 single point with independent-particle optics (72 atoms, 24 k-points, 1 k-point for the optics, 96 empty bands): 50 s on 16 vCPUs (AMD EPYC).", "Together these used 59 vCPU-minutes."]}}